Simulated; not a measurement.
{"formula": "RuO2", "space_group": "Pa-3", "property": "relaxed structure and ground state", "method": {"name": "vdW-DF3-opt2", "program": "VASP 6.6.1", "in_general": "The crystal is relaxed with density functional theory in VASP, a plane-wave PAW code, using vdW-DF3-opt2, a nonlocal van der Waals functional, with spin. DFT starts from a learned potential's guess (PET-MAD or PET-OMat) where that lies near the starting structure, and from the starting structure too where the guess goes far. A few collinear magnetic orders are tried wherever a moment survives, and the relaxation keeps the starting symmetry unless such an order lowers it. All this is at 0 K, for perfectly ordered crystals, without zero-point energy, spin–orbit coupling or a Hubbard U. VASP gives the energies, forces and stresses, and our own optimiser moves the atoms and the cell, with the stress corrected for the finite cutoff."}, "structure": {"cell": {"a": 4.847}, "sites": [["Ru", "4a", 0, 0, 0], ["O", "8c", 0.3515, 0.3515, 0.3515]], "relaxed_in": "vdW-DF3-opt2", "starting_structure": "a calculated one from the Materials Project", "before_relaxation": {"space_group": "Pa-3", "cell": {"a": 4.842}, "sites": [["Ru", "4a", 0, 0, 0], ["O", "8c", 0.3509, 0.3509, 0.3509]]}}, "values": {"volume_Å3_per_atom": 9.49, "density_g_per_cm3": 7.76, "formation_energy_eV_per_atom": -1.182, "band_gap_eV": 0.0, "magnetic_order": "none"}, "notes_on_the_results": {"notes": ["Relaxed RuO₂: space group Pa-3, 12 atoms in the primitive cell, 9.49 Å³ per atom, 7.76 g/cm³", "Neighbours: Ru has 6 O at 1.98 Å [RuO₆ octahedron, angles 82 to 98°]. O has 3 Ru at 1.98 Å. The shortest Ru–Ru distance is 3.43 Å.", "Formation energy: −1.182 eV per atom, from hcp Ru (space group P6_3/mmc) and O₂ molecules.", "Magnetism: no moments. No lower state came from starting with parallel or opposed spins.", "Band gap (vdW-DF3-opt2): none, so it is a metal. The density of states at the Fermi level, averaged over about 0.1 eV, is 0.47 per eV per atom."]}, "run_times": {"this_calculation": ["VASP, vdW-DF3-opt2 single point, 5 runs (12 atoms): from 31 s (128 k-points, light settings) to 2.1 min (128 k-points, spin-polarised, light settings) on 16 vCPUs, summing to 6.1 min.", "VASP, vdW-DF3-opt2 single point, 3 runs (24 atoms, spin-polarised, light settings): from 2.4 min (4×4×4 k-mesh) to 2.7 min (64 k-points) on 32 vCPUs, summing to 7.8 min.", "The learned potential PET-OMat, finite-difference Hessian to precondition DFT's relaxation (12 atoms): 11 s on 4 vCPUs (Intel Xeon).", "VASP, vdW-DF3-opt2 relaxation (12 atoms, 250 k-points, 3 steps): 2.0 min on 16 vCPUs (AMD EPYC).", "VASP, vdW-DF3-opt2 single point with band energies (12 atoms, 432 k-points, bands at 69 k-points): 90 s on 16 vCPUs (Intel Xeon).", "Together these used 6.7 vCPU-hours."]}}